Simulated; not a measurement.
{"formula": "Cs", "space_group": "I4_1/amd", "property": "Bader charges", "method": {"name": "r²SCAN, with Bader's analysis of the density", "program": "our DFT code", "known_error": "In our tests on over 100 crystals, our DFT code's and VASP's mean charges of an element differed by 0.01 e in the median, and by about 0.3 e at most, in perchlorates, where our DFT code's match a calculation with all the electrons."}, "notes": ["A Bader charge is not an oxidation state: in a salt it's usually smaller, and in an alloy it also counts how the atoms share the space.", "Our own script averages the atoms' charges, and gives any maximum of the density on a bond between two like atoms of a non-metal or metalloid to those atoms.", "Electrons between the atoms, as in an electride, count as an atom's unless the density has a maximum there."], "structure": {"origin_choice": 2, "cell": {"a": 5.155, "c": 18.979}, "sites": [["Cs", "4a", 0, 0.75, 0.125]], "relaxed_in": "r²SCAN", "starting_structure": "a calculated one from the Materials Project"}, "values": {"mean_charges_e": {"Cs": 0.0}, "mean_basin_volumes_Å3": {"Cs": 126.1}}, "ground_state": {"method": "r²SCAN", "program": "our DFT code", "energy_above_hull_meV_per_atom": 57, "magnetic_order": "none"}, "notes_on_the_results": {"notes": ["The remaining notes are on the crystal's structure and ground state.", "Another structure of this formula, one from the Materials Project in space group Cmcm, lies 56 meV per atom below the crystal."]}, "run_times": {"this_property": ["Our DFT code, r²SCAN single point with Bader charges (2 atoms, 972 k-points): 17 s on 4 vCPUs (Intel Xeon)."]}}